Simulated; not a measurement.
{"formula": "LuPd3", "space_group": "Pm-3m", "property": "relaxed structure and ground state", "method": {"name": "HSEsol", "program": "dft", "in_general": "The crystal is relaxed with density functional theory in a plane-wave PAW code, using HSEsol, a hybrid of PBEsol with a quarter of exact exchange at short range, with spin. DFT starts from a learned potential's guess (PET-MAD or PET-OMat) where that lies near the starting structure, and from the starting structure too where the guess goes far. A few collinear magnetic orders are tried wherever a moment survives, and the relaxation keeps the starting symmetry unless such an order lowers it. All this is at 0 K, for perfectly ordered crystals, without zero-point energy, spin–orbit coupling, a Hubbard U or long-range dispersion forces. Here r²SCAN relaxes each crystal first and searches its magnetic orders. HSEsol then relaxes it again on a coarser k-mesh, and its energy is corrected to the usual mesh by the change that r²SCAN shows between the two. In HSE06, where we tested it, that leaves an error of about 2 meV per atom in an insulator, and up to 20 in a metal. Where both functionals give a crystal no moments and a gap of over 0.15 eV, and r²SCAN shows that the coarser mesh displaces its structure, that is corrected in the same way.", "caveats": ["HSEsol keeps HSE06's screening length, which HSE06's authors chose partly by its agreement with 13 solids' measured band gaps."]}, "notes": ["HSEsol began from r²SCAN's result, and ran on a coarser k-mesh. Its energy is corrected to the usual mesh by the change that r²SCAN shows between the two, which in a metal leaves it uncertain by 5 to 20 meV per atom."], "values": {"volume_Å3_per_atom": 16.2, "density_g_per_cm3": 12.67, "formation_energy_eV_per_atom": -1.055, "band_gap_eV": 0.0, "magnetic_order": "none"}, "structure": {"cell": {"a": 4.016}, "sites": [["Lu", "1a", 0, 0, 0], ["Pd", "3c", 0, 0.5, 0.5]], "relaxed_in": "HSEsol", "starting_structure": "a measured one from the Crystallography Open Database", "before_relaxation": {"space_group": "Pm-3m", "cell": {"a": 4.029}, "sites": [["Lu", "1a", 0, 0, 0], ["Pd", "3c", 0, 0.5, 0.5]]}}, "measured": ["Measured at an unlisted temperature: a = 4.029 Å (Erdmann and Keller, Journal of Solid State Chemistry 7, 40, 1973; COD 1523562). The relaxed volume is 1.0% smaller."], "notes_on_the_results": {"notes": ["Relaxed LuPd₃: space group Pm-3m, 4 atoms in the primitive cell, 16.20 Å³ per atom, 12.67 g/cm³", "Neighbours: Lu has 12 Pd at 2.84 Å [cuboctahedron]. Pd has 4 Lu at 2.84 Å and 8 Pd at 2.84 Å [cuboctahedron].", "Formation energy: −1.055 eV per atom, from hcp Lu (space group P6_3/mmc, ferromagnetic in the lowest state that our search found in HSEsol, unlike the real metal) and fcc Pd (space group Fm-3m, ferromagnetic in the lowest state that our search found in HSEsol, unlike the real metal).", "Magnetism: no moments. No lower state with moments came from a search in r²SCAN, or from a start with high spins in HSEsol.", "r²SCAN had relaxed the crystal to 16.60 Å³ per atom.", "Band gap (HSEsol): none, so it is a metal."]}, "run_times": {"this_calculation": ["r²SCAN single point, 6 runs (4 atoms): from 3 s (500 k-points, spin-polarised, light settings) to 6 s (3,456 k-points) on 4 vCPUs (AMD EPYC), summing to 22 s.", "r²SCAN relaxation, 2 runs (4 atoms): 4 s (9×9×9 k-mesh, 5 steps) and 13 s (3,456 k-points, 4 steps) on 4 vCPUs (AMD EPYC).", "HSEsol single point, 3 runs (4 atoms, 500 k-points): from 22 s to 57 s (spin-polarised) on 16 vCPUs (AMD EPYC), summing to 1.9 min.", "HSEsol relaxation (4 atoms, 500 k-points, 5 steps): 84 s on 16 vCPUs (AMD EPYC).", "Together these used 55 vCPU-minutes."]}}